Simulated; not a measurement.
{"material": "amorphous Sb₃₈Se₅₇S₅", "nominal_atomic_percent": {"S": 5.0, "Sb": 38.0, "Se": 57.0}, "how_its_cells_were_made": "A learned potential (a NEP) cooled 6 melts of about 100 atoms (starting temperature 1200 K) at 0.7 to 6.3 K/ps, under 0.3 GPa, and another, PET-MAD, annealed them. VASP, in r²SCAN+rVV10 without spin, then relaxed each glass's atoms and volume at 0 K. The melts were cooled under a load, which was chosen to bring six trial glasses near their measured densities. So fast a quench leaves more disorder than a real glass has, and the composition may really crystallise or unmix.", "cell": "Number 6 of 6. One cell's values scatter about the glass's.", "atoms_in_the_cell": {"S": 5, "Sb": 38, "Se": 57}, "structure": {"method": "A learned potential's quench, last relaxed in r²SCAN+rVV10 by our DFT code.", "cubic_cell_side_angstrom": 14.367, "positions_angstrom": {"S": [[1.35, 4.5, 2.11], [7.45, 3.34, 10.32], [14.36, 4.82, 12.34], [7.79, 8.98, 3.3], [4.13, 9.87, 11.87]], "Sb": [[12.52, 12.29, 0.59], [1.91, 13.71, 13.69], [6.69, 7.61, 14.31], [1.75, 10.95, 10.68], [12.35, 1.97, 0.26], [12.48, 5.83, 13.6], [9.96, 9.41, 1.08], [12.72, 13.09, 10.92], [8.61, 1.35, 11.25], [11.85, 0.23, 4.53], [10.32, 12.02, 7.65], [8.07, 4.18, 2.65], [6.51, 12.68, 10.95], [5.19, 2.79, 12.86], [3.8, 4.3, 7.37], [6.98, 2.61, 7.99], [9.58, 5.51, 11.13], [13.69, 1.28, 7.79], [12.9, 10.76, 4.25], [0.06, 3.08, 3.63], [1.47, 7.73, 8.66], [8.71, 9.86, 11.76], [1.77, 0.87, 10.14], [9.71, 5.03, 7.26], [8.44, 0.25, 2.75], [11.56, 8.4, 8.18], [7.19, 7.27, 5.01], [8.16, 11.07, 4.54], [2.92, 5.82, 3.99], [5.63, 13.3, 6.19], [1.8, 6.81, 12.71], [13.28, 5.18, 9.67], [2.71, 9.51, 4.95], [2.19, 10.53, 1.47], [1.87, 3.18, 14.29], [13.54, 7.31, 4.97], [1.98, 12.8, 6.3], [5.14, 8.29, 10.11]], "Se": [[4.51, 1.92, 8.17], [11.25, 3.64, 10.21], [3.93, 12.91, 8.13], [4.02, 1.8, 0.6], [12.27, 5.51, 7.09], [3.66, 12.52, 0.81], [0.2, 12.38, 9.13], [11.54, 7.23, 11.59], [9.25, 7.03, 0.28], [3.72, 8.7, 13.66], [9.4, 3.46, 13.33], [6.71, 0.61, 12.92], [0.78, 5.29, 5.51], [11.41, 10.42, 13.48], [12.18, 8.13, 2.02], [7.11, 10.33, 9.68], [9.34, 0.15, 5.19], [6.11, 5.86, 3.07], [1.08, 8.21, 3.35], [7.52, 14.23, 9.11], [3.78, 7.45, 6.13], [4.23, 9.67, 2.85], [3.26, 13.44, 11.46], [8.83, 12.44, 12.11], [10.88, 2.43, 2.45], [11.14, 10.59, 9.64], [12.25, 4.33, 2.78], [6.28, 5.16, 7.52], [1.27, 0.91, 6.1], [11.04, 12.05, 2.76], [14.21, 0.96, 1.7], [3.02, 9.86, 8.48], [6.22, 10.74, 6.21], [6.7, 2.08, 3.37], [14.01, 0.93, 11.65], [3.72, 13.31, 4.46], [3.12, 6.35, 10.53], [7.24, 10.13, 13.97], [6.76, 12.67, 2.93], [12.09, 2.36, 6.06], [9.53, 6.09, 4.88], [3.7, 3.5, 4.94], [9.11, 7.07, 8.76], [3.45, 5.27, 14.05], [14.14, 9.11, 6.77], [2.8, 2.85, 11.46], [12.62, 12.58, 6.27], [11.11, 14.2, 13.85], [7.41, 4.16, 0.01], [13.78, 7.84, 0.28], [0.6, 3.43, 8.66], [6.78, 7.01, 11.76], [11.14, 14.18, 9.18], [0.18, 8.82, 10.68], [0.65, 12.05, 3.33], [10.38, 9.5, 6.17], [0.57, 11.49, 13.08]]}}, "density": {"method": "The volume that VASP's r²SCAN+rVV10 gave after the learned potential's quench.", "known_error": "It was about 4% under the measured density in 32 chalcogenide glasses and films.", "g_per_cm3": 5.2}, "thermal_conductivity": {"method": "Calculated by the harmonic theory of Allen and Feldman, in r²SCAN+rVV10 without spin, by our plane-wave PAW DFT code. That relaxed the cell's atoms again at its volume, to 0.003 eV/Å, and found its force constants by perturbation theory, at 300 eV and Γ. They were interpolated to 4×4×4 wavevectors. The long-ranged forces of the Born charges are left out in this cell, where the filled and empty levels at that k-point, which may be a defect's, lie within 0.5 eV, and the levels there are smeared by 0.05 eV. A mode's diffusivity sums its couplings to the others by the heat flux, and we gave that sum's delta function a Gaussian's standard deviation of 0.34 meV, which is four spacings of the lower half of the modes. The modes have Bose–Einstein statistics, and the structure is frozen at every temperature. Anharmonicity, the long free paths of sound waves, any electrons' heat and a film's interfaces are left out.", "known_error": "It usually reads low, and it failed its check on changes. For about 35 chalcogenide glasses and films at room temperature, it gave a median of about 0.75 of the measured value, and 0.6 to 1.15 for eight in ten. Most bulk selenides read about 0.7, as did Ge₂Sb₂Te₅, the best-measured film, while one laboratory's films and two Te-rich glasses mostly read high. It followed the changes among bulk Ge–Ga–Se glasses, but among like tellurides it did worse than assuming none. Other temperatures are unchecked, and many such glasses soften or crystallise below 600 K.", "at_300_k_w_per_m_k": 0.178, "along_x_y_and_z_at_300_k_w_per_m_k": [0.174, 0.189, 0.172], "by_temperature_w_per_m_k": {"100 K": 0.16, "150 K": 0.17, "200 K": 0.175, "250 K": 0.177, "300 K": 0.178, "400 K": 0.18, "500 K": 0.18, "600 K": 0.181}}, "notes_on_the_results": {"remarks": ["3 of the 6 melts showed Bragg peaks at first, and ended amorphous only when cooled again, faster."]}, "run_times": ["r²SCAN+rVV10 relaxation, perturbation theory and Allen–Feldman sums in our DFT code (100 atoms): 968 s on 16 vCPUs (AMD EPYC)."]}